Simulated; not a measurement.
{"formula": "C4H4O4N2", "space_group": "P2_1/c", "property": "Bader charges", "method": {"name": "r²SCAN+rVV10, with Bader's analysis of the density", "program": "our DFT code", "known_error": "In our tests on over 100 crystals, our DFT code's and VASP's mean charges of an element differed by 0.01 e in the median, and by about 0.3 e at most, in perchlorates, where our DFT code's match a calculation with all the electrons."}, "notes": ["Sites are numbered by element in the order of the structure's list, and are given only where an element's atoms differ by 0.05 e or more.", "A Bader charge is not an oxidation state: in a salt it's usually smaller, and in an alloy it also counts how the atoms share the space.", "Our own script averages the atoms' charges, and gives any maximum of the density on a bond between two like atoms of a non-metal or metalloid to those atoms.", "The remaining notes are on the crystal's structure and ground state.", "In a crystal of molecules, the gap in r²SCAN+rVV10 was typically 35 to 45% narrower than by G₀W₀ in our tests."], "caution": "The crystal's structure or ground state is in some doubt; see the notes after the results.", "values": {"mean_charges_e": {"C": 0.15, "H": 0.18, "O": -0.49, "N": 0.33}, "charges_of_unlike_sites_e": {"C1": 0.04, "C2": 0.25}, "mean_basin_volumes_Å3": {"C": 10.2, "H": 4.8, "O": 15.9, "N": 7.2}}, "structure": {"cell": {"a": 3.586, "b": 10.123, "c": 7.745, "beta": 100.23}, "sites": [["C", "4e", 0.0485, 0.0562, 0.0557], ["C", "4e", 0.2857, 0.0441, 0.2096], ["H", "4e", 0.0684, 0.6524, 0.4856], ["H", "4e", 0.4195, 0.5456, 0.7653], ["O", "4e", 0.2448, 0.2338, 0.771], ["O", "4e", 0.3595, 0.6436, 0.0535], ["N", "4e", 0.3939, 0.1592, 0.3155]], "relaxed_in": "r²SCAN+rVV10", "starting_structure": "a measured one from the Crystallography Open Database"}, "ground_state": {"method": "r²SCAN+rVV10", "program": "our DFT code", "energy_above_hull_meV_per_atom": 704, "magnetic_order": "none"}, "notes_on_the_results": {"notes": ["The remaining notes are on the crystal's structure and ground state.", "Its volume ends 10% smaller and its cell's a ends 6% shorter than in the measured structure from which it began. The calculation leaves out thermal and zero-point expansion."]}, "run_times": {"this_property": ["Our DFT code, r²SCAN+rVV10 single point with Bader charges (28 atoms, 144 k-points): 15 s on 16 vCPUs (AMD EPYC)."]}}